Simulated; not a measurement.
{"formula": "Fe3GaAl2", "space_group": "Pmmm", "property": "relaxed structure and formation energy", "method": {"name": "r²SCAN", "program": "dft", "known_error": "On magnetic metals in our tests, it missed measured formation enthalpies by 0.08 eV per atom and volumes by 2% on average. Its competing phases and elements may have used one too. Put on one zero, their energies agreed within 0.13 meV per atom in nine of ten, but about one magnetic run in fifty ended in another state."}, "notes": ["A learned potential took the relaxation's first steps, and DFT finished it. No distortion of lower symmetry was looked for, except any that an order of spins or orbitals brings, so the crystal may be unstable against one.", "The hull is built from a list of measured and predicted phases of these elements, in the same method. Most of those were relaxed by a learned potential and then loosely by DFT, which in a few left the potential's cell as it was.", "In our tests the cohesive energies of 22 transition metals missed by 0.4 eV per atom on average, and a compound carries its elements' errors in proportion.", "The states at the Fermi level are averaged over about 0.1 eV.", "A label such as Fe1 counts that element's sites, in the structure's order.", "The formation energy is relative to ferromagnetic bcc Fe, α-Ga and fcc Al.", "Our list of phases has no other structure of this formula, so none was compared.", "r²SCAN puts the magnetic metals Cr, Fe and Co too low in energy beside many of their compounds, so one that has been made can seem unstable, most of all where that element is among its competing phases. In our tests, the formation energies of CoSb, Co₂P, Zr₂Co, HfCo₂, FeGe, FeSi and Cr₃Si lay about 0.1 to 0.2 eV per atom above measured ones, but those of Pt's alloys with Cr or Fe (CrPt₃, FePt, FePt₃ and Fe₃Pt) lay about as far below.", "r²SCAN can give a metal moments that are too large, or that the real one lacks, and can choose the wrong order."], "caution": "Some of these results are doubtful; see the notes after them.", "values": {"formation_energy_eV_per_atom": -0.164, "energy_above_hull_meV_per_atom": 42, "cohesive_energy_eV_per_atom": 4.17, "band_gap_eV": 0.0, "states_at_fermi_level_per_eV_per_atom": 0.22, "unenhanced_sommerfeld_coefficient_mJ_per_K2_per_mol_of_atoms": 0.51, "density_g_per_cm3": 6.38, "volume_Å3_per_atom": 12.63, "magnetic_order": "antiferromagnetic", "kind_of_order_is_decided_in_this_method": true, "net_moment_μB_per_formula_unit": 0.0, "dimensions_of_bonding": 3, "is_polar": false, "nearest_neighbours_Å": {"Fe–Ga": 2.56, "Fe–Al": 2.57}, "neighbours": {"Fe1": "8 Al at 2.57 Å and 4 Fe at 2.74 Å [cuboctahedron]", "Fe2": "4 Ga at 2.56 Å, 4 Al at 2.57 Å and 4 Fe (1 at 2.72 and 3 at 2.74 Å) [cuboctahedron]", "Ga": "8 Fe at 2.56 Å, 2 Al at 2.73 Å and 2 Ga at 2.74 Å [cuboctahedron]", "Al": "8 Fe at 2.57 Å, 3 Al (1 at 2.72 and 2 at 2.74 Å) and 1 Ga at 2.73 Å [cuboctahedron]"}, "lowest_mixture_of_other_formulas": [{"formula": "Fe2Al", "space_group": "P-3m1", "share_of_atoms": 0.467, "formation_energy_eV_per_atom": -0.227, "structure_is_from": "Alexandria"}, {"formula": "Fe3Al4", "space_group": "C2/m", "share_of_atoms": 0.311, "formation_energy_eV_per_atom": -0.251, "structure_is_by_analogy": true}, {"formula": "FeGa3", "space_group": "P4_2/mnm", "share_of_atoms": 0.222, "formation_energy_eV_per_atom": -0.103, "structure_is_from": "the Materials Project"}], "energy_above_that_mixture_meV_per_atom": 42}, "structure": {"cell": {"a": 2.735, "b": 3.383, "c": 8.187}, "sites": [["Fe", "1a", 0, 0, 0], ["Fe", "2q", 0, 0, 0.3342], ["Ga", "1h", 0.5, 0.5, 0.5], ["Al", "2t", 0.5, 0.5, 0.1663]], "relaxed_in": "r²SCAN", "before_relaxation": {"source": "a calculated one from the Alexandria database", "space_group": "P4/mmm", "cell": {"a": 2.881, "c": 8.629}, "sites": [["Fe", "1a", 0, 0, 0], ["Fe", "2g", 0, 0, 0.3339], ["Ga", "1d", 0.5, 0.5, 0.5], ["Al", "2h", 0.5, 0.5, 0.1637]]}}, "notes_on_the_results": {"notes": ["The crystal's relaxation began in space group P4/mmm with 6 atoms in the primitive cell, and didn't keep that symmetry.", "Against the structure on which the magnetic orders were first compared, the lowest one's relaxation strains the crystal by up to 11.8%.", "Its electrons could fill whole bands, but these overlap the next by at least 0.79 eV."]}, "run_times": {"relaxation_and_ground_state": ["The learned potential PET-OMat, first guess at the structure, which DFT may not use (6 atoms): 16 s on 4 vCPUs (Intel Xeon).", "r²SCAN single point, 41 runs: from 4 s (6 atoms, 588 k-points, light settings) to 58 s (12 atoms, 576 k-points, spin-polarised) on 4 vCPUs, summing to 10 min.", "r²SCAN relaxation, 8 runs (spin-polarised): from 15 s (6 atoms, 432 k-points, 6 steps) to 67 s (12 atoms, 280 k-points, 11 steps) on 4 vCPUs (Intel Xeon), summing to 5.3 min.", "r²SCAN relaxation, 5 runs (12 atoms, spin-polarised): from 3 s (280 k-points, 2 steps) to 5 s (280 k-points, 9 steps) on one H100 GPU, summing to 20 s.", "r²SCAN relaxation (6 atoms, 486 k-points, spin-polarised, 4 steps): 5 s on 16 vCPUs (AMD EPYC).", "r²SCAN single point, 2 runs (12 atoms, 400 k-points, spin-polarised, light settings): 36 s to 3.7 min each on 4 vCPUs (Intel Xeon).", "r²SCAN single point with band energies (12 atoms, 540 k-points, bands at 254 k-points, spin-polarised): 50 s on 4 vCPUs (AMD EPYC 9R45).", "Together these used 86 vCPU-minutes and 20 s of an H100."]}}